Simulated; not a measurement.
{"formula": "InSe3", "space_group": "P1", "property": "phonon spectrum", "method": {"name": "harmonic phonons by finite displacements in r²SCAN+rVV10", "program": "The DFT code for the forces and phonopy 4.13 for the dynamical matrices, with our own scripts for the force constants, their interpolation and the sums", "known_error": "In our tests of r²SCAN on insulators without moments, the highest optical frequency at Γ, without any longitudinal shift, was typically 1.3% from the measured one (91 crystals) and the entropy at 298 K 1.2% (62), with nine in ten within about 6 and 4%, but one soft polar mode was 30% too low. Those tests had phonopy's usual interpolation, and not this one, which hasn't been tested against measurement. It's least sure for the softest sound waves, which it can make too stiff or too soft, and so for the displacements, above all in layers, chains or molecules."}, "notes": ["The force constants are from frozen waves at 8 distinct wavevectors, on a superlattice that is at least 8 Å across.", "The LO–TO splitting is from Born charges and ε∞ found by perturbation theory with r²SCAN.", "The optical frequencies at Γ are without the shift of the longitudinal modes.", "The sums over the modes are given whether or not the crystal survives to each temperature, and leave out anharmonicity and thermal expansion.", "An instability between the calculated wavevectors could be missed, as could a weak one to a uniform strain.", "The Debye temperature is that of a Debye spectrum with the same mean frequency, and can lie far from the usual one, which rests on the sound waves.", "Wavevectors q are in the reciprocal axes of the conventional cell."], "caution": "Some of these results are doubtful; see the notes after them.", "structure": {"cell": {"a": 4.102, "b": 7.622, "c": 8.078, "alpha": 67.22, "beta": 84, "gamma": 81}, "sites": [["In", "1a", 0, 0, 0], ["In", "1a", 0.4339, 0.4613, 0.7293], ["Se", "1a", 0.2597, 0.8247, 0.5396], ["Se", "1a", 0.4144, 0.5359, 0.2465], ["Se", "1a", 0.4706, 0.2672, 0.5252], ["Se", "1a", 0.5559, 0.9015, 0.8641], ["Se", "1a", 0.9059, 0.3609, 0.9621], ["Se", "1a", 0.9793, 0.7258, 0.347]], "relaxed_in": "r²SCAN+rVV10", "starting_structure": "a calculated one from the Alexandria database"}, "values": {"has_imaginary_modes": false, "highest_frequency_cm-1": 242, "optical_frequencies_at_gamma_cm-1": [44, 49, 51, 58, 65, 77, 94, 106, 107, 126, 153, 157, 163, 175, 194, 207, 218, 219, 223, 229, 237], "highest_longitudinal_frequency_at_gamma_cm-1": 239, "frequencies_at_zone_boundary_cm-1": {"q = (0, 1/2, 1/2)": [15, 28, 40, 43, 48, 51, 53, 62, 78, 93, 103, 109, 130, 152, 157, 161, 175, 198, 208, 217, 221, 225, 231, 237], "q = (0, 1/2, 0)": [18, 28, 32, 38, 56, 60, 62, 69, 75, 97, 107, 111, 126, 153, 156, 166, 180, 198, 207, 219, 222, 224, 228, 240], "q = (0, 0, 1/2)": [25, 28, 36, 38, 52, 55, 61, 72, 75, 93, 107, 108, 125, 154, 157, 166, 184, 198, 208, 218, 220, 223, 228, 240], "q = (1/2, 1/2, 1/2)": [37, 43, 51, 56, 61, 66, 78, 80, 88, 99, 103, 108, 125, 157, 161, 168, 188, 194, 203, 214, 218, 228, 229, 240], "q = (1/2, 0, 0)": [38, 46, 50, 55, 60, 69, 78, 80, 85, 95, 105, 109, 125, 155, 162, 169, 189, 196, 203, 212, 218, 225, 228, 242], "q = (1/2, 0, 1/2)": [43, 47, 51, 56, 58, 66, 75, 90, 97, 99, 104, 111, 123, 157, 163, 168, 184, 196, 208, 211, 219, 225, 228, 242], "q = (1/2, 1/2, 0)": [46, 50, 52, 53, 60, 70, 77, 86, 94, 97, 105, 109, 123, 158, 164, 168, 184, 198, 207, 212, 216, 226, 228, 241]}, "dispersion_cm-1": {"(ζ, 0, 0)": {"ζ = 0": [0, 0, 0, 45, 51, 52, 59, 65, 78, 94, 107, 109, 131, 157, 159, 166, 177, 195, 207, 219, 220, 228, 234, 238], "ζ = 1/8*": [15, 18, 30, 47, 53, 60, 64, 68, 80, 93, 104, 109, 130, 156, 159, 166, 178, 195, 206, 217, 221, 227, 234, 237], "ζ = 1/4*": [27, 33, 45, 52, 58, 65, 74, 77, 87, 90, 101, 109, 128, 155, 160, 168, 181, 195, 205, 214, 221, 226, 233, 238], "ζ = 3/8*": [36, 44, 47, 55, 60, 68, 78, 80, 86, 94, 104, 108, 126, 155, 161, 169, 186, 196, 203, 213, 219, 225, 231, 240], "ζ = 1/2": [38, 46, 50, 55, 60, 69, 78, 80, 85, 95, 105, 109, 125, 155, 162, 169, 189, 196, 203, 212, 218, 225, 228, 242]}, "(0, ζ, 0)": {"ζ = 0": [0, 0, 0, 46, 49, 53, 59, 67, 82, 95, 107, 112, 127, 153, 158, 165, 180, 195, 207, 218, 219, 223, 233, 238], "ζ = 1/8*": [8, 10, 18, 45, 48, 55, 59, 67, 83, 94, 107, 113, 127, 153, 157, 165, 180, 196, 207, 218, 220, 223, 233, 238], "ζ = 1/4*": [15, 18, 31, 41, 49, 55, 62, 68, 82, 93, 107, 113, 127, 153, 157, 166, 180, 197, 207, 218, 220, 223, 231, 239], "ζ = 3/8*": [18, 24, 34, 38, 54, 56, 63, 69, 77, 95, 107, 112, 126, 153, 156, 166, 180, 198, 207, 218, 221, 224, 230, 240], "ζ = 1/2": [18, 28, 32, 38, 56, 60, 62, 69, 75, 97, 107, 111, 126, 153, 156, 166, 180, 198, 207, 219, 222, 224, 228, 240]}, "(0, 0, ζ)": {"ζ = 0": [0, 0, 0, 45, 49, 53, 59, 66, 81, 96, 107, 112, 126, 154, 158, 165, 182, 194, 207, 218, 222, 224, 229, 238], "ζ = 1/8*": [8, 9, 17, 45, 48, 53, 59, 67, 82, 95, 107, 112, 126, 154, 158, 165, 182, 195, 207, 218, 222, 224, 229, 238], "ζ = 1/4*": [16, 17, 32, 43, 46, 53, 60, 69, 82, 92, 107, 111, 126, 154, 157, 166, 183, 196, 207, 218, 221, 223, 228, 239], "ζ = 3/8*": [23, 24, 37, 40, 50, 52, 61, 70, 79, 92, 107, 109, 125, 154, 157, 166, 184, 197, 208, 218, 220, 223, 228, 239], "ζ = 1/2": [25, 28, 36, 38, 52, 55, 61, 72, 75, 93, 107, 108, 125, 154, 157, 166, 184, 198, 208, 218, 220, 223, 228, 240]}}, "density_of_states": {"bin_width_cm-1": 20, "percent_of_modes": [1, 6, 14, 11, 10, 8, 4, 6, 8, 7, 10, 14, 1]}, "mean_frequency_cm-1": 131, "mean_frequency_by_element_cm-1": {"In": 118, "Se": 135}, "debye_temperature_of_the_mean_frequency_K": 251, "widest_gap_cm-1": 20, "branch_groups": [{"branches": 12, "range_cm-1": [0, 115], "kinetic_energy_percent": {"Se": 70, "In": 30}}, {"branches": 1, "range_cm-1": [123, 132], "kinetic_energy_percent": {"Se": 96}}, {"branches": 11, "range_cm-1": [152, 242], "kinetic_energy_percent": {"Se": 78, "In": 22}}], "zero_point_energy_meV_per_atom": 24.4, "vibrational_free_energy_meV_per_atom": {"50 K": 23, "100 K": 16, "200 K": -10, "298 K": -47, "600 K": -206, "1000 K": -477}, "vibrational_entropy_J_per_K_mol_atoms": {"50 K": 7.5, "100 K": 17.5, "200 K": 32.0, "298 K": 41.3, "600 K": 58.4, "1000 K": 71.1}, "isochoric_heat_capacity_J_per_K_mol_atoms": {"50 K": 10.8, "100 K": 18.2, "200 K": 22.8, "298 K": 23.9, "600 K": 24.7, "1000 K": 24.8}, "isochoric_specific_heat_at_298_K_J_per_g_K": 0.272, "mean_on_site_force_constant_N_per_m": {"In": 129, "Se": 106}, "rms_displacement_along_one_axis_at_298_K_Å": {"In": 0.134, "Se": 0.133}, "rms_displacement_along_one_axis_at_0_K_Å": {"In": 0.044, "Se": 0.048}, "rms_displacement_by_axis_at_298_K_Å": {"In": {"a": 0.121, "b": 0.139, "c": 0.144}, "Se": {"a": 0.132, "b": 0.133, "c": 0.131}}}, "ground_state": {"method": "r²SCAN+rVV10", "program": "dft", "energy_above_hull_meV_per_atom": 85, "magnetic_order": "none"}, "notes_on_the_results": {"notes": ["For the interpolation, each force constant, apart from the dipoles' part, which is summed by Ewald's method, is shared among its pair's periodic images, with weights that fall as the seventh power of their distance, and the shares are then adjusted to meet Born and Huang's conditions of rotational invariance and zero stress. That leaves the modes at the superlattice's own wavevectors as they were calculated.", "The zone's boundary is listed only where a wave doubles the cell. The softest mode there has 65% of its kinetic energy on Se and 35% on In.", "The displacements are rough, since they rest on long waves that slide layers, chains or molecules past one another.", "The dispersion's lines are in the reciprocal axes of the conventional cell, and run from Γ up to the wave that doubles the primitive cell. A point with * is interpolated, which is least sure for the lowest branches, and can make a real mode imaginary, or an imaginary one real. At ζ = 0 the longitudinal modes have their shift for that direction. On a superlattice under 10 Å across, a low mode with * can be off by half or more, as one was in our test of HfVGe.", "The remaining notes are on the crystal's structure and ground state.", "Another structure of this formula, one from Alexandria in space group P1 too but with its atoms arranged differently, lies 22 meV per atom below the crystal.", "At its size, the gap in r²SCAN+rVV10 is typically 20 to 40% too narrow, by our tests, and can be under half the real one."]}, "run_times": {"this_property": ["r²SCAN+rVV10 single point, 226 runs: from 12 s (8 atoms, 288 k-points) to 73 s (16 atoms, 144 k-points) on 16 vCPUs, summing to 2.4 h.", "r²SCAN DFPT permittivity and Born charges with their ground state (8 atoms, 96 k-points, further k-points of its own for the field's response): 89 s on 16 vCPUs (AMD EPYC).", "phonopy, phonon spectrum and thermal properties from given force constants (8 atoms): 3 s on 4 vCPUs (AMD EPYC).", "phonopy, phonon spectrum and thermal properties from given force constants (8 atoms): 15 s on 1 vCPU (Intel Xeon).", "phonopy, phonon density of states from given force constants (8 atoms): 5 s on 1 vCPU (Intel Xeon).", "phonopy, phonon dispersion from given force constants (8 atoms): 1 s on 1 vCPU (Intel Xeon).", "Together these used 39 vCPU-hours."]}}